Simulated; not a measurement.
{"formula": "VRh5In4", "space_group": "P4/mmm", "property": "Bader charges", "method": {"name": "r²SCAN, with Bader's analysis of the density", "program": "our DFT code", "known_error": "In our tests on over 100 crystals, our DFT code's and VASP's mean charges of an element differed by 0.01 e in the median, and by about 0.3 e at most, in perchlorates, where our DFT code's match a calculation with all the electrons."}, "notes": ["Sites are numbered by element in the order of the structure's list, and are given only where an element's atoms differ by 0.05 e or more.", "A Bader charge is not an oxidation state: in a salt it's usually smaller, and in an alloy it also counts how the atoms share the space.", "Our own script averages the atoms' charges, and gives any maximum of the density on a bond between two like atoms of a non-metal or metalloid to those atoms.", "Electrons between the atoms, as in an electride, count as an atom's unless the density has a maximum there.", "The remaining notes are on the crystal's structure and ground state.", "r²SCAN can give a metal moments that are too large, or that the real one lacks, and can choose the wrong order."], "caution": "The crystal's structure or ground state is in some doubt; see the notes after the results.", "structure": {"cell": {"a": 3.104, "c": 16.574}, "sites": [["V", "1a", 0, 0, 0], ["Rh", "1d", 0.5, 0.5, 0.5], ["Rh", "2h", 0.5, 0.5, 0.0853], ["Rh", "2h", 0.5, 0.5, 0.2944], ["In", "2g", 0, 0, 0.1925], ["In", "2g", 0, 0, 0.3976]], "relaxed_in": "r²SCAN", "starting_structure": "a calculated one from the Alexandria database"}, "values": {"mean_charges_e": {"V": 1.22, "Rh": -0.77, "In": 0.66}, "charges_of_unlike_sites_e": {"Rh1": -0.69, "Rh2": -0.89, "Rh3": -0.69, "In1": 0.63, "In2": 0.69}, "mean_basin_volumes_Å3": {"V": 9.6, "Rh": 18.0, "In": 15.0}}, "ground_state": {"method": "r²SCAN", "program": "our DFT code", "energy_above_hull_meV_per_atom": 25, "magnetic_order": "antiferromagnetic"}, "notes_on_the_results": {"notes": ["The remaining notes are on the crystal's structure and ground state.", "In its magnetic order, a distortion strains the crystal by up to 0.3%, which is averaged out in the structure that is given."]}, "run_times": {"this_property": ["Our DFT code, r²SCAN single point with Bader charges (20 atoms, 256 k-points, spin-polarised): 77 s on 16 vCPUs (AMD EPYC)."]}}